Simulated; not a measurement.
{"formula": "Eu4Ir", "space_group": "I4_1/amd", "property": "relaxed structure and formation energy", "method": {"name": "r²SCAN", "program": "dft", "known_error": "On alloys and other crystals with few anions or none in our tests, it missed measured formation enthalpies by 0.05 eV per atom and volumes by 1.5% on average. Its competing phases and elements may have used any of our builds. Put on one zero, their energies agreed within 0.13 meV per atom in nine of ten, but about one magnetic run in fifty ended in another state."}, "notes": ["A learned potential took the relaxation's first steps, and DFT finished it. No distortion of lower symmetry was looked for, except any that an order of spins or orbitals brings, so the crystal may be unstable against one.", "The values with spin–orbit coupling rest on a further run, with no atom moved and the spins started along c. All the others leave it out.", "The hull is built from a list of measured and predicted phases of these elements, in the same method. Most of those were relaxed by a learned potential and then loosely by DFT, which in a few left the potential's cell as it was.", "In our tests the cohesive energies of 22 transition metals missed by 0.4 eV per atom on average, and a compound carries its elements' errors in proportion.", "The states at the Fermi level are averaged over about 0.1 eV.", "The formation energy is relative to distorted bcc Eu (antiferromagnetic in r²SCAN) and fcc Ir.", "Our list of phases has no other structure of this formula, so none was compared.", "r²SCAN puts Eu's filled 4f levels too high, which narrows the gap of a compound of divalent Eu or closes it, and its volume can be 5% too small.", "r²SCAN can choose the wrong magnetic order in a metal."], "caution": "Some of these results are doubtful; see the notes after them.", "structure": {"origin_choice": 2, "cell": {"a": 9.083, "c": 8.394}, "sites": [["Eu", "16h", 0, 0.0567, 0.197], ["Ir", "4a", 0, 0.75, 0.125]], "relaxed_in": "r²SCAN", "before_relaxation": {"source": "a measured one from the Crystallography Open Database", "space_group": "I4_1/amd", "origin_choice": 2, "cell": {"a": 9.326, "c": 8.572}, "sites": [["Eu", "16h", 0, 0.0543, 0.1942], ["Ir", "4a", 0, 0.75, 0.125]]}}, "values": {"formation_energy_eV_per_atom": -0.306, "energy_above_hull_meV_per_atom": 0, "cohesive_energy_eV_per_atom": 3.48, "band_gap_eV": 0.0, "states_at_fermi_level_per_eV_per_atom": 0.9, "unenhanced_sommerfeld_coefficient_mJ_per_K2_per_mol_of_atoms": 2.12, "density_g_per_cm3": 7.67, "volume_Å3_per_atom": 34.62, "magnetic_order": "ferromagnetic", "kind_of_order_is_decided_in_this_method": true, "net_moment_μB_per_formula_unit": 29.29, "formation_energy_with_spin_orbit_eV_per_atom": -0.3, "band_gap_with_spin_orbit_eV": 0.0, "states_at_fermi_level_with_spin_orbit_per_eV_per_atom": 1.35, "dimensions_of_bonding": 3, "is_polar": false, "nearest_neighbours_Å": {"Eu–Ir": 2.85}, "neighbours": {"Eu": "2 Ir at 2.85 and 3.22 Å and 2 Eu at 3.46 and 3.51 Å", "Ir": "8 Eu (4 at 2.85 and 4 at 3.22 Å)"}, "lowest_mixture_of_other_formulas": [{"formula": "Eu5Ir", "space_group": "Pnma", "share_of_atoms": 0.6, "formation_energy_eV_per_atom": -0.249, "structure_is_by_analogy": true}, {"formula": "Eu3Ir", "space_group": "Pnma", "share_of_atoms": 0.4, "formation_energy_eV_per_atom": -0.371, "structure_is_by_analogy": true}], "energy_above_that_mixture_meV_per_atom": -8}, "measured": ["Measured at an unlisted temperature: a = 9.326 Å and c = 8.572 Å (Palenzona, Journal of the Less-Common Metals 154, 227, 1989; COD 1525049). The relaxed volume is 7.1% smaller. In the measured cell, the relaxed fractional coordinates put every atom within 0.04 Å of its measured place.", "Measured: volume 37.28 Å³/atom (diffraction)."], "notes_on_the_results": {"notes": ["Its volume ends 7% smaller than in the measured structure from which it began, which is beyond the usual error.", "The relaxed crystal is itself among the listed phases, one from the Materials Project, and the Materials Project or the COD lists a sample in its space group.", "Spin–orbit coupling's change in the states at the Fermi level is so large that it may come from a sharp peak in the density of states, and is then unreliable."]}, "run_times": {"relaxation_and_ground_state": ["r²SCAN single point, 8 runs (10 atoms, spin-polarised): from 16 s (3×3×3 k-mesh) to 41 s (5×5×5 k-mesh, light settings) on 4 vCPUs (AMD EPYC), summing to 4.2 min.", "r²SCAN single point, 7 runs (spin-polarised): from 20 s (10 atoms, 5×5×5 k-mesh, light settings) to 56 s (20 atoms, 96 k-points, light settings) on 16 vCPUs (AMD EPYC), summing to 3.8 min.", "r²SCAN relaxation, 2 runs (10 atoms, 5×5×5 k-mesh, spin-polarised): 21 s (4 steps) and 33 s (5 steps) on 16 vCPUs (AMD EPYC).", "r²SCAN single point with band energies (10 atoms, 256 k-points, bands at 66 k-points, spin-polarised): 42 s on 16 vCPUs (AMD EPYC).", "r²SCAN single point with density of states (10 atoms, 4×4×4 k-mesh, 8×8×8 k-mesh for the density of states, spin-polarised): 21 s on 16 vCPUs (AMD EPYC).", "r²SCAN+SOC single point with density of states (10 atoms, 4×4×4 k-mesh, 8×8×8 k-mesh for the density of states): 5.1 min on 16 vCPUs (AMD EPYC).", "Together these used 3.2 vCPU-hours."]}}